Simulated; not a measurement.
{"material": "amorphous Si₆₅N₃₅ at 2.270 g/cm³", "nominal_atomic_percent": {"N": 35.0, "Si": 65.0}, "how_its_cells_were_made": "Learned potentials (NEPs) cooled 6 melts of about 99 atoms (starting temperature 3100 to 3400 K) at 5.5 to 23 K/ps, at the stated density. Of several coolings of each, the amorphous one of lowest energy was annealed by the learned potential PET-MAD. The amorphous ones were 6 from NEP89. VASP, in r²SCAN+rVV10 without spin, then relaxed each glass's atoms at 0 K. Springs hindered gas molecules from forming while it was hot. The density is an input. So fast a quench leaves far more dangling bonds than a real film has, and the composition may really crystallise or unmix.", "cell": "Number 5 of 6. One cell's values scatter about the glass's.", "atoms_in_the_cell": {"N": 36, "Si": 66}, "structure": {"method": "A learned potential's quench, last relaxed in r²SCAN+rVV10 by our DFT code.", "cubic_cell_side_angstrom": 11.993, "positions_angstrom": {"N": [[0.43, 6.14, 11.13], [0.28, 5.9, 5.04], [10.16, 6.71, 3.2], [5.57, 1.98, 6.52], [9.34, 11.14, 4.78], [2.77, 10.04, 4.92], [5.01, 11.34, 5.98], [10.16, 4.54, 10.99], [2.1, 10.52, 2.36], [11.42, 10.74, 2.61], [0.32, 3.62, 9.59], [10.0, 4.4, 4.94], [1.36, 1.3, 11.21], [0.91, 10.24, 8.09], [0.63, 3.68, 0.48], [0.6, 1.29, 1.87], [9.34, 1.84, 6.02], [7.59, 11.91, 7.15], [1.26, 8.09, 6.44], [7.37, 3.57, 5.11], [0.39, 5.85, 8.05], [11.45, 1.01, 4.48], [6.99, 0.67, 4.66], [2.23, 0.99, 4.18], [4.53, 11.65, 3.22], [11.92, 3.24, 6.46], [0.5, 3.46, 3.59], [1.08, 8.44, 0.92], [3.49, 9.46, 7.59], [0.17, 10.51, 5.37], [2.37, 0.03, 6.73], [0.47, 5.91, 2.09], [0.61, 8.36, 3.67], [6.63, 10.0, 4.01], [1.81, 7.88, 9.29], [11.51, 0.52, 7.2]], "Si": [[0.71, 11.35, 6.81], [9.84, 7.23, 1.46], [7.27, 3.76, 11.52], [1.28, 2.13, 9.66], [8.34, 9.36, 9.84], [6.96, 4.9, 3.99], [3.68, 3.15, 9.32], [5.59, 11.41, 9.41], [1.51, 2.2, 0.68], [8.23, 8.88, 2.02], [5.79, 11.41, 4.4], [5.87, 0.34, 7.15], [1.89, 8.85, 7.88], [7.98, 10.48, 0.08], [4.54, 0.14, 1.48], [0.37, 6.92, 9.54], [2.9, 8.41, 0.46], [2.87, 11.29, 3.67], [4.88, 5.53, 6.81], [9.04, 3.56, 10.0], [11.89, 4.44, 11.06], [6.81, 8.14, 8.32], [0.1, 6.79, 6.56], [5.83, 3.08, 2.7], [0.73, 1.71, 3.53], [11.06, 1.69, 6.05], [7.94, 8.06, 6.14], [11.45, 0.67, 8.95], [9.32, 0.47, 0.35], [0.14, 6.98, 0.69], [5.28, 2.51, 11.11], [9.66, 3.79, 1.93], [9.26, 5.26, 3.6], [3.99, 2.41, 1.17], [0.71, 9.49, 2.33], [6.03, 8.53, 3.15], [2.83, 10.71, 0.75], [11.04, 11.29, 4.28], [4.32, 3.09, 6.99], [3.35, 7.64, 10.13], [6.09, 0.1, 11.66], [7.93, 2.32, 1.3], [8.35, 9.71, 4.31], [2.63, 1.47, 5.81], [9.18, 4.74, 7.97], [11.9, 6.76, 3.55], [7.96, 11.55, 8.85], [8.87, 3.53, 5.95], [6.61, 5.72, 8.48], [11.95, 10.48, 9.53], [9.83, 7.18, 7.26], [10.49, 8.48, 9.3], [6.11, 6.81, 5.05], [0.0, 4.21, 2.03], [11.52, 11.96, 1.31], [4.74, 9.21, 8.82], [1.01, 11.51, 11.46], [9.09, 5.24, 0.26], [11.73, 4.24, 5.01], [1.22, 9.16, 5.07], [8.41, 0.38, 5.66], [9.4, 1.19, 10.0], [3.49, 10.67, 6.37], [6.29, 2.25, 4.91], [4.29, 5.57, 9.21], [11.62, 4.25, 8.07]]}}, "density": {"method": "It's an input.", "g_per_cm3": 2.27}, "pressure": {"method": "The static pressure at that density, in r²SCAN+rVV10 by our DFT code.", "known_error": "It was within 1.5 GPa of VASP's in 19 films. It depends on the quench, and isn't a prediction of a deposited film's stress.", "gpa": -5.7}, "thermal_conductivity": {"method": "Calculated by the harmonic theory of Allen and Feldman, in r²SCAN+rVV10 without spin, by our plane-wave PAW DFT code. That relaxed the cell's atoms again at its volume, to 0.003 eV/Å, and found its force constants by perturbation theory, at 500 eV and the k-point (¼, ¼, ¼). They were interpolated to 4×4×4 wavevectors. The long-ranged forces of the Born charges are left out in this cell, where the filled and empty levels at that k-point, which may be a defect's, lie within 0.5 eV, and the levels there are smeared by 0.05 eV. A mode's diffusivity sums its couplings to the others by the heat flux, and we gave that sum's delta function a Gaussian's standard deviation of 1.3 meV, which is four spacings of the lower half of the modes. The modes have Bose–Einstein statistics, and the structure is frozen at every temperature. Anharmonicity, the long free paths of sound waves, any electrons' heat and a film's interfaces are left out.", "known_error": "It failed its check, and can read far too low. For 17 films of silicon nitride, silicon and carbon at room temperature, it gave a median 0.7 of the measured value, and 0.4 to 1.0 for eight in ten. It told them apart no better than one constant does. Hydrogenated silicon came out at a third of the measured value, and a bulk diamond-like carbon at under a tenth. Three carbon films read 0.8 to 1.5 at room temperature, and 0.4 to 0.9 at 100 K.", "cautions": ["Some of these results are doubtful; see the notes after them."], "at_300_k_w_per_m_k": 0.765, "along_x_y_and_z_at_300_k_w_per_m_k": [0.652, 0.82, 0.823], "by_temperature_w_per_m_k": {"100 K": 0.38, "150 K": 0.543, "200 K": 0.649, "250 K": 0.719, "300 K": 0.765, "400 K": 0.821, "500 K": 0.852, "600 K": 0.87}, "notes_on_the_results": {"cautions": ["In this cell, halving or doubling the Gaussian changes the value at 100 K by 13%."]}}, "notes_on_the_results": {"remarks": ["The cells that count have small voids, as 3% of their volume lies over 2.5 Å from any atom."]}, "run_times": ["r²SCAN+rVV10 relaxation, perturbation theory and Allen–Feldman sums in our DFT code (102 atoms): 693 s on 16 vCPUs (AMD EPYC)."]}